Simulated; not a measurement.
{"formula": "FeRh2Pt", "space_group": "P4/mmm", "property": "plasma frequency and Fermi velocity", "method": {"name": "r²SCAN", "program": "The DFT code and BoltzTraP2 26.3.1", "known_error": "In our tests on 28 metals, its plasma frequencies missed the measured ones by 13% in the median and were mostly too high, most of all in the magnets Fe and FeSn, at 1.7 and 2.6 times the measured."}, "notes": ["BoltzTraP2 interpolated the bands from 2119 irreducible k-points. The sums over the Fermi surface are at 300 K, without spin–orbit coupling. The plasma frequency is Drude's, unscreened. All electrons are taken to have one mean free path λ, which isn't calculated. Correlations that make electrons heavier are left out.", "These are the figures of the magnetic order that is given, and can change much with that order.", "The remaining notes are on the crystal's structure and ground state.", "r²SCAN can give a metal moments that are too large, or that the real one lacks, and can choose the wrong order."], "structure": {"cell": {"a": 3.827, "c": 3.786}, "sites": [["Fe", "1a", 0, 0, 0], ["Rh", "2e", 0, 0.5, 0.5], ["Pt", "1c", 0.5, 0.5, 0]], "relaxed_in": "r²SCAN", "starting_structure": "a calculated one from the Alexandria database"}, "values": {"plasma_frequency_eV": 5.97, "rms_fermi_velocity_1e5_m_per_s": 5.74, "resistivity_times_mean_free_path_1e-16_ohm_m2": 8.75, "lowest_plasma_frequency_eV": 5.95, "highest_plasma_frequency_eV": 6.01, "resistivity_times_mean_free_path_along_best_axis_1e-16_ohm_m2": 8.69, "resistivity_times_mean_free_path_along_worst_axis_1e-16_ohm_m2": 8.87, "spin_polarisation_of_current_percent": 28}, "ground_state": {"method": "r²SCAN", "program": "dft", "energy_above_hull_meV_per_atom": 0, "magnetic_order": "ferromagnetic"}, "notes_on_the_results": {"notes": ["The plasma frequency is 5.95 eV in the ab plane and 6.01 along c, with a root mean square of 5.97.", "The resistivity times λ is 8.69 × 10⁻¹⁶ Ω m² in the ab plane and 8.87 along c, with a harmonic mean of 8.75.", "The mean plasma frequency is 4.78 eV for the majority spin and 3.58 eV for the minority spin, which add in squares. In these sums the two spins have 0.32 and 0.26 states per eV and atom, with root-mean-square velocities of 6.20 and 5.13 × 10⁵ m/s. With one relaxation time, the current's spin polarisation is 28%, in favour of the majority spin."]}, "run_times": {"this_property": ["r²SCAN single point with band energies, 9 runs (4 atoms, 3,718 k-points, spin-polarised): from 11 s (bands at 135 k-points) to 17 s (bands at 320 k-points) on 16 vCPUs (AMD EPYC), summing to 2.3 min.", "BoltzTraP2, band interpolation and Boltzmann transport, 4 runs (4 atoms, 15 bands): from 16 s (135 irreducible k-points) to 47 s (2,119 irreducible k-points) on 4 vCPUs (Intel Xeon), summing to 1.8 min.", "Together these used 44 vCPU-minutes."]}}